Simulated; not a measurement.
{"film": "amorphous Ga–Zn oxide (Ga:Zn = 1:2)", "defect": "an oxygen vacancy", "method": "Plane-wave PAW DFT in VASP 6.6.1, with the potentials In_d, Ga_d_GW, Zn, O and H, at 450 eV, in a periodic amorphous cell of about 72 metal atoms, made self-consistent at the one k-point (¼, ¼, ¼). Each run begins with a rough one in PBEsol, which in a charged cell gives a BRMIX warning, as it starts from neutral atoms. Every run is a single point at a structure that r²SCAN relaxed in our DFT code, in a cell that a learned potential had quenched. A defect's structure is a minimum from a search about one site. It needn't be the lowest there, nor its charge the stable one. The cell has one defect for about 100 O, and a uniform background cancels any charge. Its O are matched to the perfect film's by the least movement, which also names any vacant site, and a distance from the defect is from the nearest of that site and its H. r²SCAN and LAK are meta-GGAs, and HSE06 is a screened hybrid. A quadrupole coupling, as NMR sees it, is C_Q = eQV_zz/h, where V_zz is the largest principal value in size of the electric field gradient at the nucleus, with the atoms at rest and no spin. η is that tensor's asymmetry, from 0 to 1, and near 1 the sign of C_Q means little. Q is 2.85783 for ²H, −25.58 for ¹⁷O, 772 for ¹¹⁵In, 107 for ⁷¹Ga and 122 for ⁶⁷Zn, in mb (Pyykkö, Mol. Phys. 116, 1328, 2018), the last good to 8%. The cores are frozen, so their polarisation is left out. The atoms described are any H, any hydroxyl's O, the nearest metal to any H on metal and, where electrons are trapped, the nearby metal or pair of metals whose spheres gain most s electrons in r²SCAN. Beside an H, those must also match the metals that hold the electrons in our DFT code. If that leaves no O or no metal, the most changed one is added, which is that within 4 Å whose 1s level the defect moves most, up or down. In, Ga and Zn count as bonded to O within 2.65, 2.35 and 2.5 Å, and to H within 2.45, 2.2 and 2.25, and H to O within 1.3.", "film's_making": "The film is modelled by 7 cubic, periodic and stoichiometric cells of 156 atoms, with no surface and no hydrogen of their own. A learned potential cooled each from a melt, at 30 K/ps from 1,900 to 700 K, at no pressure. Most compositions were cooled more slowly, but those like this one then tend to crystallise. 1 more of this film's cells was dropped for beginning to crystallise. r²SCAN relaxed the cells to zero pressure, though a cube keeps a shear stress of about 1 GPa, and aged them: it put a vacancy (neutral, and +2) or a proton at each O, or a hydride beside each metal atom, relaxed, undid that and relaxed again, and kept any form that was over 0.04 eV lower with no O–O or metal–metal bond. A wider search can still find lower ones. A sputtered or ALD film isn't made so, and its structure may differ.", "known_errors": "Against PySCF's r²SCAN with all electrons in 11 small molecules, the gradients at In, Ga and Zn were on average 10 to 12% too small with the usual potentials, and 2 to 4% with semicore ones, which free the next s and p shells. With either they were about 4% too small at O, and 3% too large at H. In four cells of amorphous InGaZnO₄, semicore potentials raised In's by 10%, Ga's by 9% and Zn's by 4%. No value here is corrected for that. In five defects' cells with the usual potentials, a cutoff of 600 eV or four k-points moved an element's in r²SCAN by under 1% on average. No larger cell was tried, and no second code has repeated a film.", "lab_check": "Against seven measured couplings of Zn, Ga and O in crystalline oxides and hydroxides, r²SCAN's median miss was 20%, which misses our bar of 15%, LAK's 20% and HSE06's 18%. r²SCAN's were 20 to 26% too small at three Ga, 43% at the one Zn, and up to 17% too large at three O. With semicore potentials, which we tried afterwards, its median miss was 18%. We found none at In or H, or in a film.", "series": "Quadrupole couplings: oxygen vacancies in amorphous Ga–Zn oxide (Ga:Zn = 1:2)", "cell": {"name": "cell 1, site 154, from a later search", "atoms_with_no_defect": "Ga24 Zn48 O84", "side_Å": 12.56, "film's_density_g/cm³": 5.14}, "charge": "+2", "metals_about_the_vacant_site_in_the_perfect_film": "Zn4", "atoms_within_4_Å_of_the_defect_or_described_below,_by_their_numbers_in_this_cell,_xyz_in_Å": "the vacant site: 0.00 0.00 0.00; Zn 50: -1.67 0.75 1.23; O 146: -0.95 2.17 -0.15; Zn 35: 2.21 -0.66 1.24; O 101: 1.05 -2.32 0.65; O 95: -1.26 -0.61 2.47; Zn 25: 1.02 -2.31 -1.30; Ga 14: 0.58 3.05 0.42; O 141: 1.07 1.39 -2.77; O 119: -3.27 -0.16 0.42; Zn 43: 2.68 1.20 -1.60; O 83: 3.33 -0.27 -0.44; O 133: 1.99 -1.34 -2.59; O 89: 2.25 2.76 -0.40; O 121: -1.62 -3.19 0.49; O 127: 0.44 2.82 2.22; Zn 34: -1.08 0.96 -3.36; Zn 38: -2.47 -2.06 1.87; O 112: 1.55 -0.42 3.37; O 135: -0.46 -3.08 -2.23; O 126: -2.83 0.26 -2.61; Ga 10: -0.20 -3.56 1.72; O 99: 3.42 0.93 1.82; Ga 0: -0.24 -0.29 3.97", "about_this_form": ["The film doesn't go back once this defect is undone, so its changes include a lasting rearrangement."], "nuclei": [{"nucleus": "¹⁷O of atom 101", "is": "the most changed O within 4 Å", "neighbours_(and_how_many_O_each_metal_has)": "Zn at 1.95 Å (3 O), Zn at 1.99 Å (4 O), Ga at 2.06 Å (5 O), Zn at 2.11 Å (5 O)", "from_the_defect_Å": 2.63, "in_the_perfect_film": "Ga at 1.92 Å (5 O), Zn at 1.93 Å (4 O), Zn at 1.95 Å (4 O), Zn at 2.39 Å (5 O)", "moved_from_there_Å": 0.28, "in_the_perfect_film_in_r²SCAN": {"C_Q_MHz": -3.01, "η": 0.59}, "C_Q_MHz": {"r²SCAN": 2.41, "LAK": 2.36, "HSE06": 2.42}, "η": {"r²SCAN": 0.89, "LAK": 0.88, "HSE06": 0.94}}, {"nucleus": "⁶⁷Zn of atom 25", "is": "the most changed metal within 4 Å", "neighbours": "O at 1.89, 1.90 and 1.95 Å; nearest metal Zn at 2.83 Å", "from_the_defect_Å": 2.84, "in_the_perfect_film": "O at 1.94, 1.95, 1.96 and 2.13 Å; nearest metal Zn at 2.87 Å", "moved_from_there_Å": 0.79, "in_the_perfect_film_in_r²SCAN": {"C_Q_MHz": 24.4, "η": 0.76}, "C_Q_MHz": {"r²SCAN": 44.8, "LAK": 45.7, "HSE06": 45.4}, "η": {"r²SCAN": 0.21, "LAK": 0.2, "HSE06": 0.23}}], "other_atoms_within_4_Å": {"columns": "the atom (and its neighbours), its distance from the defect in Å, C_Q in MHz in the perfect film in r²SCAN, the same here in r²SCAN, LAK and HSE06, and η here in r²SCAN", "rows": ["Zn 50 (4 O) 2.20 16.1 -21.2 -21.4 -22.3 0.52", "O 146 (Ga2Zn) 2.37 5.01 4.46 4.25 4.56 0.48", "Zn 35 (5 O) 2.62 19.8 21.8 22.4 22.0 0.39", "O 95 (GaZn2) 2.84 -4.92 5.18 4.76 5.39 0.51", "Ga 14 (4 O) 3.14 17.9 18.0 17.9 18.7 0.75", "O 141 (GaZn3) 3.28 1.46 -2.45 -2.28 -2.56 0.96", "O 119 (GaZn2) 3.30 4.88 4.33 4.02 4.49 0.34", "Zn 43 (4 O) 3.34 15.9 18.1 18.4 18.3 0.51", "O 83 (GaZn3) 3.37 -1.76 -1.60 -1.66 -1.60 0.64", "O 133 (GaZn2) 3.53 4.88 4.53 4.23 4.68 0.87", "O 89 (GaZn3) 3.58 2.06 2.13 2.06 2.19 0.53", "O 121 (Ga2Zn) 3.61 5.22 5.70 5.31 5.90 0.76", "O 127 (Ga2Zn) 3.61 -4.53 -4.03 -3.74 -4.27 0.90", "Zn 34 (4 O) 3.65 -12.2 25.2 25.6 25.7 0.38", "Zn 38 (4 O) 3.72 16.2 15.6 16.0 16.1 0.38", "O 112 (Ga2Zn2) 3.73 1.15 2.16 1.97 2.34 0.70", "O 135 (Ga2Zn) 3.83 4.77 4.95 4.48 5.18 0.36", "O 126 (GaZn3) 3.86 3.31 2.27 2.14 2.38 0.47", "Ga 10 (5 O) 3.96 10.4 -12.0 -12.1 -12.5 0.65", "O 99 (GaZn3) 3.98 -2.32 -2.20 -2.06 -2.34 0.61", "Ga 0 (4 O) 3.99 9.8 11.8 11.7 12.3 0.68"]}, "run_times": ["r²SCAN ground state, with core levels and field gradients, in VASP, 2 runs (155 to 156 atoms): 458 to 684 s each on 16 vCPUs (AMD EPYC, Intel Xeon).", "LAK ground state, with core levels and field gradients, in VASP (155 atoms): 678 s on 16 vCPUs (Intel Xeon).", "HSE06 ground state, with core levels and field gradients, in VASP (155 atoms): 3,833 s on 16 vCPUs (AMD EPYC)."]}